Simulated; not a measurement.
{"formula": "Re3B", "space_group": "Cmcm", "property": "the elastic constants, and the bulk, shear and Young's moduli", "method": {"name": "small strains, starting from the crystal as relaxed in BLYP", "program": "our DFT code", "run_in": "BLYP", "as_run": ["Our DFT code strained the relaxed crystal, in BLYP."], "in_general": "The cell is strained slightly along each independent direction, its atoms are relaxed, and the elastic constants are read from the stresses, in the ground state's own method and magnetic order. The moduli are Hill's means for a dense polycrystal at 0 K. They say how a perfect crystal gives at first, and nothing of when it yields or breaks. Our DFT code, VASP or ABINIT gives the forces and stresses, and our own scripts fit the constants to them. Outside our DFT code they also relax the atoms, and they correct VASP's stress for its cutoff.", "caveats": ["This is the usual orthorhombic Re₃B. A monoclinic form has been made under high pressure, of which we have no coordinates."]}, "notes": ["Our DFT code strained the relaxed crystal, in BLYP."], "caution": "Some of these results are doubtful; see the notes after them.", "structure": {"cell": {"a": 2.932, "b": 9.513, "c": 7.463}, "sites": [["Re", "4c", 0, 0.0779, 0.25], ["Re", "8f", 0, 0.3681, 0.0674], ["B", "4c", 0, 0.7557, 0.25]], "relaxed_in": "BLYP", "starting_structure": "a measured one from the Crystallography Open Database"}, "values": {"bulk_modulus_in_GPa": null, "shear_modulus_in_GPa": null, "Young's_modulus_in_GPa": null}, "notes_on_the_results": {"notes": ["Stiffness: no reliable result. Two cells with opposite strains lie on average 1.53 meV per atom lower than they would if their stress were linear in the strain, so the stresses give no reliable elastic constants. That happens where a strain of that size tips the atoms towards another arrangement.", "A linear fit to the stresses all the same gives, in GPa, C₁₁ = 523, C₁₂ = 233, C₁₃ = 233, C₂₂ = 512, C₂₃ = 250, C₃₃ = 445, C₄₄ = −83.9, C₅₅ = 199, C₆₆ = 199 (atoms relaxed under strains of about 2%, x along a and y in the plane of a and b). By those the crystal would be mechanically unstable. These numbers may be far off, and don't count as results."]}, "run_times": {"this_calculation": ["Our DFT code, BLYP relaxation in a fixed cell for the elastic constants, 7 runs (8 atoms, 4,761 k-points): from 19 s (3 steps) to 2.6 min (6 steps) on 16 vCPUs, summing to 9.1 min.", "Our DFT code, BLYP single point for the elastic constants (8 atoms, 4,761 k-points): 10 s on 16 vCPUs (AMD EPYC).", "Together these used 2.5 vCPU-hours."]}}